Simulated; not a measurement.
{"formula": "Ag2Zr(BO3)2", "space_group": "C2/m", "property": "electric field gradients and quadrupole couplings", "method": {"name": "r²SCAN", "program": "dft", "known_error": "In our tests on 74 crystals, 83 quadrupole couplings of various elements lay typically 10% from the measured ones, and within 25% four times in five, though small ones can be far off."}, "notes": ["The gradients are for atoms at rest. Vzz is the tensor's principal value of largest size. A coupling is the size of eQVzz/h, for the isotope's tabulated quadrupole moment Q (Stone, IAEA, INDC(NDS)-0833, 2021). A site's number counts its element's sites in the structure's order.", "The remaining notes are on the crystal's structure and ground state.", "r²SCAN puts Cu's and Ag's filled d levels too high, so such a compound's gap is typically 0.8 to 1.5 eV too narrow, and can close."], "caution": "Some of these results are doubtful; see the notes after them.", "values": {"sites": {"Ag": {"Vzz_1e21_V_per_m2": 4.5, "asymmetry": 0.41}, "Zr": {"Vzz_1e21_V_per_m2": -3.2, "asymmetry": 0.01, "isotope": "91Zr", "quadrupole_coupling_size_MHz": 13.6, "highest_NQR_line_MHz": 4.09}, "B": {"Vzz_1e21_V_per_m2": 2.7, "asymmetry": 0.08, "Vzz_axis": "at 90° to its shortest bond (to O)", "isotope": "11B", "quadrupole_coupling_size_MHz": 2.65, "highest_NQR_line_MHz": 1.33}, "O1": {"Vzz_1e21_V_per_m2": 5.15, "asymmetry": 0.92, "isotope": "17O", "quadrupole_coupling_size_MHz": 3.19, "highest_NQR_line_MHz": 0.854}, "O2": {"Vzz_1e21_V_per_m2": -5.06, "asymmetry": 0.95, "isotope": "17O", "quadrupole_coupling_size_MHz": 3.13, "highest_NQR_line_MHz": 0.836}}}, "structure": {"cell": {"a": 9.078, "b": 5.266, "c": 6.596, "beta": 124.36}, "sites": [["Ag", "4i", 0.1889, 0, 0.6348], ["Zr", "2a", 0, 0, 0], ["B", "4i", 0.4375, 0, 0.2256], ["O", "4i", 0.2744, 0, 0.1885], ["O", "8j", 0.0232, 0.2756, 0.2457]], "relaxed_in": "r²SCAN", "starting_structure": "a calculated one from the Alexandria database"}, "ground_state": {"method": "r²SCAN", "program": "dft", "energy_above_hull_meV_per_atom": 50, "magnetic_order": "none"}, "notes_on_the_results": {"notes": ["By Löwdin's projections, B's p orbital along the axis of Vzz holds 0.54 electrons, and the two across it 0.65 each on average. These counts move charge from anions to cations, so they compare only between sites with like neighbours, and to about 0.03 electron. In our tests an imbalance of under 0.2 electron followed the gradient poorly.", "Where the asymmetry is near 1, Vzz's sign and axis say little."]}, "run_times": {"this_property": ["r²SCAN single point with electric field gradients (11 atoms, 294 k-points): 11 s on 4 vCPUs (AMD EPYC).", "r²SCAN single point (11 atoms, 294 k-points): 16 s on 4 vCPUs (AMD EPYC).", "Together these used 1.8 vCPU-minutes."]}}